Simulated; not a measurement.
{"formula": "C18H26Cl2N2", "space_group": "P-1", "property": "refractive index and optical absorption", "method": {"name": "r²SCAN+rVV10 by independent particles, moved to HSE06's gap, without excitons, local fields, phonons or spin–orbit coupling", "program": "dft", "known_error": "In our tests on three crystals of molecules or rare-gas atoms the refractive index was 6 to 9% too high, partly because their relaxed cells are denser than the measured ones."}, "notes": ["Local fields, which are strong in a molecule or a molecular ion, would lower the index most along its bonds, and can halve the birefringence.", "The onsets rest on HSE06's gap, which is too narrow in such crystals, and leave out excitons, which lower a real edge and so take back much of that error, or reverse it. In our two tests, that gap lay 0.3 and 0.4 eV above the measured edge of absorption.", "The remaining notes are on the crystal's structure and ground state.", "In a crystal of molecules, the gap in r²SCAN+rVV10 was typically 35 to 45% narrower than by G₀W₀ in our tests."], "structure": {"cell": {"a": 5.808, "b": 6.084, "c": 12.891, "alpha": 88.61, "beta": 79.3, "gamma": 73.87}, "sites": [["C", "2i", 0.0095, 0.0731, 0.0426], ["C", "2i", 0.0657, 0.3581, 0.1938], ["C", "2i", 0.088, 0.7813, 0.7765], ["C", "2i", 0.0813, 0.0387, 0.6278], ["C", "2i", 0.1167, 0.9213, 0.8549], ["C", "2i", 0.1819, 0.6166, 0.5902], ["C", "2i", 0.1911, 0.3456, 0.0915], ["C", "2i", 0.2083, 0.799, 0.6629], ["C", "2i", 0.4811, 0.7752, 0.6547], ["H", "2i", -0.0085, 0.6266, 0.5896], ["H", "2i", 0.1149, 0.9355, 0.3647], ["H", "2i", 0.095, 0.4747, 0.2484], ["H", "2i", 0.1081, 0.1706, 0.6763], ["H", "2i", 0.1596, 0.0596, 0.5456], ["H", "2i", 0.2374, 0.0297, 0.8341], ["H", "2i", 0.2732, 0.4455, 0.6136], ["H", "2i", 0.2747, 0.2083, 0.9444], ["H", "2i", 0.2677, 0.6403, 0.5095], ["H", "2i", 0.3185, 0.4452, 0.0652], ["H", "2i", 0.4404, 0.2058, 0.4278], ["H", "2i", 0.428, 0.3942, 0.3201], ["H", "2i", 0.4851, 0.0948, 0.2978], ["N", "2i", 0.1623, 0.2068, 0.0193], ["Cl", "2i", 0.4795, 0.7295, 0.1677]], "relaxed_in": "r²SCAN+rVV10", "starting_structure": "a measured one from the Crystallography Open Database"}, "values": {"refractive_index_at_long_wavelengths": 1.74, "electronic_permittivity": 3.02, "refractive_index_at_589_nm": 1.79, "refractive_index_at_589_nm_by_polarisation": {"at 50° from a": 1.57, "at 42° from a": 1.84, "at 29° from c": 1.93}, "birefringence_at_long_wavelengths": 0.3, "birefringence_at_589_nm": 0.357, "abbe_number": 20, "onset_of_direct_absorption_at_1_per_μm_eV": 3.48, "onset_above_band_gap_eV": 0.12, "onset_of_direct_absorption_at_10_per_μm_eV": 4.39, "direct_absorption_at_589_nm_per_μm": 0, "efficiency_of_an_ideal_solar_cell_0.5_μm_thick_by_direct_absorption_percent": 1.3}, "ground_state": {"method": "r²SCAN+rVV10", "program": "dft", "energy_above_hull_meV_per_atom": 128, "magnetic_order": "none"}, "notes_on_the_results": {"notes": ["Every transition is moved up by 0.87 eV, which makes the least direct gap 3.40 eV, as in HSE06. The band gap in HSE06 is 3.37 eV, and without phonons nothing is absorbed between the two.", "The transition across r²SCAN+rVV10's least direct gap, at Γ, is forbidden or nearly so: its Kane energy 2|p|²/m is under 0.01 eV. The first transition at that point whose mean Kane energy is 1 eV or more lies 1.00 eV higher.", "Some polarisation reaches 1 per μm at 3.45 eV, and at 3.69 eV all of them do, a spread of 0.25 eV. The first polarisation lies at 21° from c and the last at 49° from a, 71° apart.", "Up to 10 eV, the mean ε₂, smoothed by 0.1 eV, has 6 peaks, of which the lowest in energy and the most prominent are 0.60 at 3.7 eV, 4.5 at 4.5 eV, 2.4 at 5.8 eV and 1.5 at 7.7 eV.", "The remaining notes are on the crystal's structure and ground state.", "Its volume ends 6% smaller than in the measured structure from which it began. The calculation leaves out thermal and zero-point expansion."]}, "run_times": {"this_property": ["HSE06 single point with band energies (48 atoms, 24 k-points, bands at 5 k-points): 26 s on 32 vCPUs (Intel Xeon).", "r²SCAN+rVV10 single point with independent-particle optics (48 atoms, 50 k-points, 171 bands, k·p interpolation between the k-points): 40 s on 16 vCPUs (Intel Xeon).", "r²SCAN+rVV10 single point with independent-particle optics (48 atoms, 50 k-points, 1 k-point for the optics, 66 empty bands): 38 s on 16 vCPUs (Intel Xeon).", "Together these used 35 vCPU-minutes."]}}